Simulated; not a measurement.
{"formula": "BaAgSF", "space_group": "P4/nmm", "property": "phonon spectrum", "method": {"name": "harmonic phonons by finite displacements in r²SCAN", "program": "The DFT code for the forces and phonopy 4.13 for the interpolation, with our own scripts for the force constants and sums", "known_error": "In our tests of r²SCAN on insulators without moments, the highest optical frequency at Γ, without any longitudinal shift, was typically 1.3% from the measured one (91 crystals) and the entropy at 298 K 1.2% (62), with nine in ten within about 6 and 4%, but one soft polar mode was 30% too low."}, "notes": ["The force constants are from frozen waves at 8 distinct wavevectors, on a superlattice that is at least 12 Å across.", "The LO–TO splitting is from Born charges and ε∞ found by perturbation theory with r²SCAN.", "The optical frequencies at Γ are without the shift of the longitudinal modes.", "The sums over the modes are given whether or not the crystal survives to each temperature, and leave out anharmonicity and thermal expansion.", "An instability between the calculated wavevectors could be missed, as could a weak one to a uniform strain.", "The Debye temperature is that of a Debye spectrum with the same mean frequency, and can lie far from the usual one, which rests on the sound waves.", "The dispersion's lines are in the reciprocal axes of the conventional cell, and run from Γ up to the wave that doubles the primitive cell. A point with * is interpolated, which is least sure for the lowest branches, and can make a real mode imaginary. At ζ = 0 the longitudinal modes have their shift for that direction.", "The remaining notes are on the crystal's structure and ground state.", "r²SCAN puts Cu's and Ag's filled d levels too high, so such a compound's gap is typically 0.6 to 1.1 eV too narrow, and can close."], "values": {"has_imaginary_modes": false, "highest_frequency_cm-1": 353, "optical_frequencies_at_gamma_cm-1": [44, 44, 63, 73, 73, 86, 86, 86, 127, 127, 135, 156, 187, 187, 205, 205, 211, 242, 261, 261, 293], "highest_longitudinal_frequency_at_gamma_cm-1": 353, "frequencies_at_zone_boundary_cm-1": {"Z": [31, 31, 39, 39, 56, 63, 63, 77, 77, 78, 78, 127, 127, 137, 187, 187, 205, 205, 210, 220, 241, 261, 261, 353], "M": [34, 34, 59, 59, 73, 73, 92, 92, 94, 94, 134, 134, 187, 187, 198, 198, 203, 203, 220, 220, 228, 228, 297, 297], "A": [34, 34, 59, 59, 78, 78, 88, 88, 94, 94, 134, 134, 187, 187, 201, 201, 202, 202, 215, 215, 230, 230, 297, 297], "R": [57, 57, 60, 60, 68, 68, 72, 72, 78, 78, 138, 138, 157, 157, 177, 177, 225, 225, 232, 232, 234, 234, 271, 271], "X": [59, 59, 60, 60, 61, 61, 73, 73, 85, 85, 134, 134, 157, 157, 182, 182, 215, 215, 234, 234, 238, 238, 272, 272]}, "dispersion_cm-1": {"(ζ, 0, 0)": {"ζ = 0": [0, 0, 0, 44, 46, 63, 73, 73, 86, 86, 86, 127, 135, 156, 171, 187, 187, 205, 211, 242, 261, 261, 269, 293], "ζ = 1/8*": [18, 23, 37, 48, 51, 63, 73, 73, 81, 84, 98, 130, 133, 159, 174, 185, 192, 207, 211, 240, 259, 259, 271, 289], "ζ = 1/4*": [34, 44, 50, 58, 63, 71, 72, 75, 76, 80, 116, 129, 137, 167, 180, 180, 204, 213, 213, 236, 253, 254, 272, 281], "ζ = 3/8*": [47, 55, 58, 62, 66, 67, 68, 75, 77, 91, 129, 131, 146, 170, 176, 183, 213, 215, 223, 235, 245, 245, 272, 274], "ζ = 1/2": [59, 59, 60, 60, 61, 61, 73, 73, 85, 85, 134, 134, 157, 157, 182, 182, 215, 215, 234, 234, 238, 238, 272, 272]}, "(ζ, ζ, 0)": {"ζ = 0": [0, 0, 0, 44, 46, 63, 73, 73, 86, 86, 86, 127, 135, 156, 171, 187, 187, 205, 211, 242, 261, 261, 269, 293], "ζ = 1/8*": [27, 32, 46, 51, 57, 62, 71, 74, 79, 93, 97, 132, 141, 161, 176, 190, 194, 203, 212, 238, 253, 261, 274, 286], "ζ = 1/4": [34, 55, 60, 60, 64, 68, 71, 77, 87, 103, 112, 128, 169, 172, 188, 198, 199, 210, 215, 229, 230, 249, 283, 286], "ζ = 3/8*": [34, 46, 59, 60, 68, 69, 85, 87, 93, 99, 128, 133, 186, 188, 194, 199, 201, 205, 218, 223, 227, 231, 292, 294], "ζ = 1/2": [34, 34, 59, 59, 73, 73, 92, 92, 94, 94, 134, 134, 187, 187, 198, 198, 203, 203, 220, 220, 228, 228, 297, 297]}, "(0, 0, ζ)": {"ζ = 0": [0, 0, 0, 44, 44, 63, 73, 73, 86, 86, 90, 127, 127, 135, 187, 187, 205, 205, 211, 218, 242, 261, 261, 353], "ζ = 1/8*": [10, 10, 16, 43, 43, 63, 73, 73, 85, 85, 88, 127, 127, 136, 187, 187, 205, 205, 211, 218, 242, 261, 261, 353], "ζ = 1/4*": [20, 20, 31, 42, 42, 63, 74, 74, 81, 83, 83, 127, 127, 136, 187, 187, 205, 205, 211, 219, 241, 261, 261, 353], "ζ = 3/8*": [27, 27, 41, 41, 46, 63, 72, 75, 75, 80, 80, 127, 127, 137, 187, 187, 205, 205, 211, 219, 241, 261, 261, 353], "ζ = 1/2": [31, 31, 39, 39, 56, 63, 63, 77, 77, 78, 78, 127, 127, 137, 187, 187, 205, 205, 210, 220, 241, 261, 261, 353]}}, "density_of_states": {"bin_width_cm-1": 20, "percent_of_modes": [0, 4, 12, 17, 9, 1, 8, 2, 6, 9, 11, 9, 4, 4, 5, 0, 0, 0]}, "mean_frequency_cm-1": 147, "mean_frequency_by_element_cm-1": {"Ag": 67, "Ba": 100, "S": 189, "F": 232}, "debye_temperature_of_the_mean_frequency_K": 282, "widest_gap_cm-1": 0, "zero_point_energy_meV_per_atom": 27.3, "vibrational_free_energy_meV_per_atom": {"50 K": 26, "100 K": 21, "200 K": -3, "298 K": -38, "600 K": -188, "1000 K": -446}, "vibrational_entropy_J_per_K_mol_atoms": {"50 K": 6.2, "100 K": 15.4, "200 K": 29.3, "298 K": 38.5, "600 K": 55.5, "1000 K": 68.1}, "isochoric_heat_capacity_J_per_K_mol_atoms": {"50 K": 9.6, "100 K": 17.1, "200 K": 22.3, "298 K": 23.7, "600 K": 24.6, "1000 K": 24.8}, "isochoric_specific_heat_at_298_K_J_per_g_K": 0.32, "mean_on_site_force_constant_N_per_m": {"Ag": 36, "Ba": 96, "S": 72, "F": 63}, "rms_displacement_along_one_axis_at_298_K_Å": {"Ag": 0.15, "Ba": 0.096, "S": 0.106, "F": 0.111}, "rms_displacement_along_one_axis_at_0_K_Å": {"Ag": 0.052, "Ba": 0.038, "S": 0.056, "F": 0.065}, "rms_displacement_by_axis_at_298_K_Å": {"Ag": {"c": 0.14, "perpendicular to c": 0.154}, "Ba": {"c": 0.101, "perpendicular to c": 0.094}, "S": {"c": 0.111, "perpendicular to c": 0.103}, "F": {"c": 0.115, "perpendicular to c": 0.108}}}, "structure": {"origin_choice": 2, "cell": {"a": 4.245, "c": 9.37}, "sites": [["Ag", "2a", 0.75, 0.25, 0], ["Ba", "2c", 0.25, 0.25, 0.3339], ["S", "2c", 0.25, 0.25, 0.8239], ["F", "2b", 0.75, 0.25, 0.5]], "relaxed_in": "r²SCAN", "starting_structure": "a calculated one from the Materials Project"}, "ground_state": {"method": "r²SCAN", "program": "dft", "energy_above_hull_meV_per_atom": 0, "magnetic_order": "none"}, "notes_on_the_results": {"notes": ["The zone's boundary is listed only where a wave doubles the cell. The softest mode there has 93% of its kinetic energy on Ag, and moves the atoms mostly perpendicular to c. Ag moves furthest.", "The spectrum has no gap wider than 6 cm⁻¹."]}, "run_times": {"this_property": ["r²SCAN single point, 9 runs (8 atoms, 128 k-points): 9 to 34 s each on 4 vCPUs (AMD EPYC), summing to 3.3 min.", "r²SCAN single point, 23 runs: from 13 s (16 atoms, 64 k-points) to 65 s (32 atoms, 32 k-points) on 16 vCPUs, summing to 8.2 min.", "r²SCAN DFPT permittivity and Born charges with their ground state (8 atoms, 100 k-points, further k-points of its own for the field's response): 61 s on 4 vCPUs (AMD EPYC).", "phonopy, phonon spectrum and thermal properties from given force constants (8 atoms): 2 s on 4 vCPUs (Intel Xeon).", "phonopy, phonon density of states from given force constants (8 atoms): 2 s on 4 vCPUs (Intel Xeon).", "phonopy, phonon dispersion from given force constants (8 atoms): 1 s on 4 vCPUs (Intel Xeon).", "Together these used 2.5 vCPU-hours."]}}